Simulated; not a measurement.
{"material": "amorphous Si₇₀B₁₉Zr₁₁ oxynitride with 12% N", "family": "silicate glasses and oxynitrides", "design": {"base": "Si", "second": "Zr", "second_percent": 11, "third": "B", "third_percent": 19, "fourth": null, "fourth_percent": 0, "nitrogen": 12}, "nominal_atomic_percent": {"B": 6.79, "N": 7.71, "O": 56.54, "Si": 25.03, "Zr": 3.93}, "method": "One cell of this glass, which learned potentials quenched from the melt and DFT then relaxed. One cell's values scatter about the glass's. Springs kept the hot anions from pairing. So fast a quench leaves more disorder than a real glass has, and the composition may really crystallise or unmix. VASP then calculated the cells in r²SCAN+rVV10 at one k-point, without spin. A cell counts as relaxed if no force is over 0.15 eV/Å. A learned potential proposes how the ions follow a strain or a field, and directions in which it slides are pinned. That can leave one cell's modulus a fifth too high. The moduli are Voigt's averages, an upper bound. Neighbours are counted within 1.32 times the cation's usual distance to its three nearest anions, and their means are over the cations. The mean bond length averages each kind of bond's median. The formation energy is from the elements' crystals and molecules, whose runs had their own cutoff and k-meshes, with no correction. The electrons' responses are plain r²SCAN's. The spectrum is of independent electrons on a finer mesh, with the empty bands raised by HSE06's shift. Tauc's line is fitted where α is 30,000 to 200,000 per cm, and no gap is given where it ends well below the cells' lowest transitions. The index is at 633 nm, from ε∞ in a finite field, with that spectrum's dispersion.", "check_against_measurements": {"summary": "Against measurements on dense films and bulk glasses of oxides and oxynitrides, this method's mean error, and its root-mean-square error in a change, were: density 1% low and 5% (45 cases); Young's modulus 18% low and 21% (29 cases); index 1% high and 3% (34 cases); dielectric constant κ 3% low and 37% (76 cases); Tauc gap 13% low and 23% (31 cases, and 1 with no value). Over amorphous materials of all sorts, they were 1% high and 2% for 50 bond lengths, and 1% high and 13% for 53 coordination numbers. No formation energy or thermal conductivity was compared.", "properties": {"density": {"bar": "met", "least_change_taken_as_resolved": "12%"}, "Young's modulus": {"bar": "missed, with an error in a change of 21% (23% among films), against a bar of 11% and 64% for predicting no change", "least_change_taken_as_resolved": "26%"}, "refractive index": {"bar": "missed, with an error in a change of 4.1% among films, against a bar of 3.5% and 19% for predicting no change", "least_change_taken_as_resolved": "7%"}, "dielectric constant κ": {"bar": "missed, with an error in a change of 37% (45% among films), against a bar of 15% and 90% for predicting no change", "least_change_taken_as_resolved": "45%"}, "Tauc gap": {"bar": "missed, with an error in a change of 23%, against a bar of 9% and 39% for predicting no change", "least_change_taken_as_resolved": "26%"}, "mean bond length": {"bar": "missed, with an error in a change of 2.7% among films, against a bar of 2% and 22% for predicting no change", "least_change_taken_as_resolved": "4%"}, "mean coordination number": {"bar": "missed, with an error in a change of 13% (15% among films), against a bar of 10% and 69% for predicting no change", "least_change_taken_as_resolved": "17%"}}}, "caution": "Some of these results are doubtful; see the notes after them.", "atoms_in_the_cell": {"B": 7, "N": 7, "O": 56, "Si": 24, "Zr": 4}, "density_g_per_cm3": 2.527, "youngs_modulus_gpa": 82.555, "mean_coordination": 4.029, "mean_bond_length_angstrom": 1.666, "formation_energy_ev_per_atom": -2.697, "static_dielectric_constant": 4.89, "refractive_index": 1.584, "bulk_modulus_gpa": 54.243, "shear_modulus_gpa": 33.119, "electronic_dielectric_constant": 2.468, "hse06_gap_between_levels_at_gamma_ev": 5.658, "failures": [], "structure_from_the_learned_potential": {"cubic_cell_side_angstrom": 11.181, "positions_angstrom": {"B": [[4.82, 7.022, 9.162], [6.749, 10.423, 1.31], [2.094, 10.882, 10.676], [0.938, 0.908, 5.662], [5.877, 1.365, 5.814], [6.308, 6.075, 10.038], [3.047, 4.451, 6.294]], "N": [[4.861, 10.023, 9.748], [3.005, 10.996, 0.551], [10.383, 3.495, 2.97], [9.951, 5.229, 9.568], [8.716, 10.349, 4.782], [1.069, 3.243, 9.198], [8.818, 2.326, 5.432]], "O": [[0.149, 3.897, 6.795], [5.262, 5.749, 9.069], [3.546, 2.027, 9.808], [0.039, 10.886, 5.985], [4.107, 9.303, 2.675], [10.118, 10.451, 8.82], [5.753, 0.129, 1.248], [3.933, 9.614, 5.247], [6.622, 0.878, 4.73], [0.958, 1.402, 7.167], [10.975, 0.159, 1.173], [10.816, 6.378, 6.844], [7.635, 10.392, 2.362], [8.447, 7.967, 3.132], [1.55, 9.245, 1.845], [6.583, 1.182, 9.975], [2.803, 10.572, 7.438], [2.723, 3.296, 6.951], [8.173, 1.908, 0.813], [8.852, 6.676, 0.691], [7.096, 4.598, 5.172], [3.514, 8.376, 0.311], [9.534, 8.064, 9.832], [5.754, 3.021, 0.376], [10.518, 3.197, 11.179], [10.498, 6.288, 2.537], [0.319, 1.866, 4.83], [7.836, 3.474, 9.919], [2.224, 0.543, 5.205], [9.27, 1.269, 3.353], [5.933, 7.637, 9.88], [10.261, 8.768, 1.478], [0.379, 5.282, 4.587], [1.343, 0.711, 10.07], [2.027, 9.715, 9.85], [3.673, 4.784, 0.643], [4.731, 7.191, 4.255], [10.637, 8.422, 5.205], [1.105, 5.201, 10.998], [8.287, 4.17, 7.438], [1.95, 2.84, 0.559], [5.481, 4.642, 2.506], [2.189, 5.538, 6.412], [6.173, 5.585, 0.131], [1.55, 4.813, 2.336], [0.648, 8.675, 7.569], [9.195, 8.416, 7.336], [7.706, 6.014, 9.497], [6.972, 9.46, 0.323], [4.124, 4.498, 5.486], [3.673, 7.674, 8.956], [6.321, 9.139, 4.225], [4.701, 0.804, 6.139], [7.524, 9.562, 8.945], [11.122, 10.305, 3.498], [6.395, 2.424, 6.533]], "Si": [[3.09, 9.508, 1.438], [4.733, 8.81, 4.103], [10.119, 2.46, 4.276], [9.514, 7.439, 1.997], [7.784, 9.397, 3.632], [10.646, 7.965, 6.762], [3.422, 10.967, 6.008], [8.477, 4.551, 8.962], [0.096, 9.95, 1.943], [0.073, 4.949, 3.05], [2.112, 4.45, 0.876], [9.102, 9.226, 8.747], [9.159, 6.598, 10.299], [10.407, 9.988, 4.875], [3.534, 8.974, 9.973], [5.256, 4.501, 0.922], [8.243, 0.846, 4.618], [2.028, 2.239, 10.22], [0.049, 4.249, 10.184], [6.355, 9.296, 10.016], [7.14, 2.377, 10.868], [7.653, 3.4, 6.118], [0.601, 5.315, 6.151], [1.239, 2.959, 7.534]], "Zr": [[4.781, 0.719, 10.747], [5.429, 5.342, 4.34], [0.877, 10.565, 8.085], [10.025, 1.934, 1.415]]}}, "structure_relaxed_by_dft": {"cubic_cell_side_angstrom": 11.149, "positions_angstrom": {"B": [[4.773, 6.999, 9.1], [6.727, 10.376, 1.317], [2.057, 10.857, 10.681], [0.945, 0.917, 5.65], [5.875, 1.372, 5.795], [6.276, 6.07, 9.965], [3.042, 4.412, 6.212]], "N": [[4.822, 9.998, 9.714], [2.975, 10.955, 0.582], [10.367, 3.461, 2.909], [9.924, 5.226, 9.548], [8.703, 10.307, 4.774], [1.104, 3.27, 9.187], [8.803, 2.325, 5.382]], "O": [[0.143, 3.89, 6.8], [5.235, 5.734, 8.982], [3.545, 2.037, 9.816], [0.041, 10.863, 5.969], [4.086, 9.248, 2.687], [10.084, 10.46, 8.826], [5.729, 0.121, 1.274], [3.923, 9.578, 5.27], [6.614, 0.878, 4.702], [0.947, 1.412, 7.158], [10.967, 0.119, 1.122], [10.814, 6.375, 6.882], [7.626, 10.337, 2.36], [8.413, 7.91, 3.145], [1.541, 9.165, 1.834], [6.57, 1.135, 9.959], [2.811, 10.56, 7.463], [2.725, 3.284, 6.92], [8.141, 1.901, 0.82], [8.758, 6.667, 0.681], [7.129, 4.613, 5.144], [3.504, 8.337, 0.3], [9.51, 8.053, 9.811], [5.734, 3.013, 0.366], [10.485, 3.166, 11.112], [10.462, 6.248, 2.465], [0.341, 1.873, 4.804], [7.792, 3.459, 9.867], [2.236, 0.543, 5.214], [9.271, 1.236, 3.323], [5.894, 7.617, 9.826], [10.205, 8.729, 1.469], [0.223, 5.264, 4.591], [1.337, 0.733, 10.054], [1.989, 9.691, 9.843], [3.66, 4.777, 0.652], [4.711, 7.159, 4.281], [10.631, 8.389, 5.194], [1.086, 5.209, 11.019], [8.292, 4.162, 7.408], [1.926, 2.842, 0.601], [5.51, 4.641, 2.481], [2.182, 5.501, 6.28], [6.138, 5.579, 0.091], [1.57, 4.82, 2.39], [0.657, 8.681, 7.573], [9.18, 8.425, 7.316], [7.68, 6.008, 9.436], [6.928, 9.413, 0.325], [4.136, 4.435, 5.415], [3.626, 7.655, 8.905], [6.298, 9.108, 4.224], [4.71, 0.803, 6.144], [7.5, 9.544, 8.931], [11.103, 10.268, 3.474], [6.394, 2.441, 6.5]], "Si": [[3.081, 9.454, 1.444], [4.712, 8.779, 4.118], [10.11, 2.451, 4.235], [9.459, 7.401, 1.982], [7.765, 9.352, 3.641], [10.635, 7.957, 6.759], [3.432, 10.942, 6.026], [8.462, 4.54, 8.934], [0.097, 9.89, 1.924], [0.058, 4.929, 3.035], [2.103, 4.453, 0.917], [9.077, 9.223, 8.734], [9.119, 6.588, 10.267], [10.393, 9.954, 4.857], [3.496, 8.949, 9.93], [5.244, 4.496, 0.9], [8.232, 0.836, 4.585], [2.025, 2.256, 10.221], [0.06, 4.256, 10.163], [6.315, 9.273, 9.979], [7.117, 2.359, 10.828], [7.662, 3.4, 6.09], [0.574, 5.302, 6.13], [1.248, 2.965, 7.528]], "Zr": [[4.761, 0.714, 10.744], [5.45, 5.327, 4.318], [0.87, 10.575, 8.084], [10.009, 1.9, 1.374]]}}, "notes_on_the_results": {"known_limit": "Over the 6 cells of amorphous Si₇₀B₁₉Zr₁₁ oxynitride with 12% N, 4 of the 40 B atoms have only two neighbours. The learned potential's fast quench often leaves such atoms, so boron's coordination here, and the properties that depend on it, needn't be a real glass's."}, "run_times": ["melt and quench on the learned potential PET-MAD-S 1.6 (with VASP's single points, to correct its pressure), 6 runs (98 to 101 atoms): 3,990 to 5,802 s each on 4 vCPUs (Intel Xeon).", "r²SCAN+rVV10 relaxation in VASP, 6 runs (98 to 101 atoms): 298 to 869 s each on 16 vCPUs (AMD EPYC, Intel Xeon).", "r²SCAN response to a field in VASP, 4 runs (98 atoms): 903 to 2,129 s each on 16 vCPUs (AMD EPYC, Intel Xeon).", "r²SCAN response to a field in VASP (again, by damped steps, as the Born charges had missed their sum rule), 3 runs (98 atoms): 2,029 to 3,596 s each on 16 vCPUs (AMD EPYC).", "r²SCAN+rVV10 force constants in VASP, 4 runs (98 atoms): 436 to 615 s each on 16 vCPUs (AMD EPYC, Intel Xeon).", "r²SCAN+rVV10 elastic constants in VASP, 6 runs (98 to 101 atoms): 774 to 1,184 s each on 16 vCPUs (AMD EPYC, Intel Xeon).", "HSE06 levels in VASP, 4 runs (98 atoms): 137 to 241 s each on 16 vCPUs (AMD EPYC, Intel Xeon).", "r²SCAN optical spectrum in VASP, 4 runs (98 atoms): 457 to 730 s each on 16 vCPUs (AMD EPYC, Intel Xeon)."]}